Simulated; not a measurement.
{"formula": "Cu2MoS4", "space_group": "P-42m", "property": "Seebeck coefficient against doping and temperature", "of": {"carriers": "holes"}, "method": {"name": "Boltzmann equation at a constant relaxation time, on HSE06's bands with spin–orbit coupling, as our own script fitted them to its levels and r²SCAN's", "program": "The DFT code and BoltzTraP2 26.3.1", "known_error": "In our only tests with gaps over 1 eV in r²SCAN, on three oxides and TiCoSb, whose gaps reach 2.2 eV, it fell short of all 14 measured coefficients, typically by a third."}, "notes": ["BoltzTraP2 interpolated the bands from 159 k-points that symmetry leaves distinct, and misses further points near the edges by about 1 meV.", "Each mass is that of one parabolic band with as many holes and the same conductivity or Seebeck coefficient.", "The values without an axis are for grains of all orientations side by side.", "While one sign of carrier conducts, the coefficient depends on how the relaxation time changes with energy, and not on its length. The second set of values has scattering in proportion to the density of states, which in doped crystals missed measurements by more, nearly always falling short, and sometimes had the wrong sign.", "Doping only moves the Fermi level in the static crystal's bands, which is crude at 10²¹ per cm³. Phonon drag and polarons are left out, and whether the crystal can be so doped or so heated isn't calculated.", "The remaining notes are on the crystal's structure and ground state.", "r²SCAN+rVV10 puts Cu's and Ag's filled d levels too high, so such a compound's gap is typically 0.6 to 1.1 eV too narrow, and can close."], "caution": "Some of these results are doubtful; see the notes after them.", "structure": {"cell": {"a": 5.36, "c": 5.166}, "sites": [["Cu", "2e", 0.5, 0, 0], ["Mo", "1a", 0, 0, 0], ["S", "4n", 0.2404, 0.2404, 0.2494]], "relaxed_in": "r²SCAN+rVV10", "starting_structure": "a calculated one from the Alexandria database"}, "values": {"net_doping_per_cm3": [1e+18, 1e+19, 1e+20, 1e+21], "seebeck_coefficient_microvolt_per_K": {"300 K": [580, 383, 199, 85], "600 K": [697, 499, 306, 139], "900 K": [756, 558, 362, 177]}, "seebeck_coefficient_with_scattering_by_density_of_states_microvolt_per_K": {"300 K": [508, 312, 132, 35], "600 K": [610, 412, 221, 77], "900 K": [676, 478, 283, 114]}, "seebeck_coefficient_by_axis_microvolt_per_K": {"a": {"300 K": [589, 392, 209, 93], "600 K": [711, 514, 320, 148], "900 K": [769, 571, 374, 186]}, "c": {"300 K": [569, 372, 185, 66], "600 K": [671, 473, 280, 117], "900 K": [729, 531, 335, 153]}}, "conductivity_over_relaxation_time_1e18_per_ohm_m_s": {"300 K": [0.026, 0.26, 2.6, 23], "600 K": [0.024, 0.24, 2.4, 22], "900 K": [0.021, 0.21, 2.1, 19]}, "conductivity_over_relaxation_time_by_axis_1e18_per_ohm_m_s": {"a": {"300 K": [0.023, 0.23, 2.3, 24], "600 K": [0.023, 0.23, 2.3, 23], "900 K": [0.022, 0.22, 2.2, 21]}, "c": {"300 K": [0.034, 0.33, 3.2, 22], "600 K": [0.026, 0.26, 2.5, 20], "900 K": [0.02, 0.2, 2.0, 17]}}, "undoped_seebeck_coefficient_microvolt_per_K": {"900 K": 177}, "undoped_seebeck_coefficient_with_scattering_by_density_of_states_microvolt_per_K": {"900 K": 187}, "undoped_seebeck_coefficient_by_axis_microvolt_per_K": {"a": {"900 K": 325}, "c": {"900 K": -59}}, "undoped_conductivity_over_relaxation_time_1e18_per_ohm_m_s": {"900 K": 0.00015}, "undoped_conductivity_over_relaxation_time_by_axis_1e18_per_ohm_m_s": {"a": {"900 K": 0.00014}, "c": {"900 K": 0.00017}}, "undoped_carriers_of_each_sign_per_cm3": {"900 K": 4000000000000000.0}, "fermi_level_below_the_valence_band_top_eV": {"300 K": [-0.1, -0.04, 0.03, 0.16], "600 K": [-0.27, -0.15, -0.03, 0.13], "900 K": [-0.48, -0.3, -0.11, 0.1]}, "conductivity_mass_in_electron_masses": {"300 K": [1.1, 1.1, 1.1, 1.2], "600 K": [1.2, 1.2, 1.2, 1.3], "900 K": [1.3, 1.3, 1.3, 1.5]}, "seebeck_mass_in_electron_masses": {"300 K": [2.0, 2.0, 2.0, 3.0], "600 K": [2.4, 2.4, 2.5, 2.7], "900 K": [2.5, 2.6, 2.6, 2.6]}, "highest_power_factor_over_relaxation_time_1e10_W_per_m_K2_s": {"300 K": 17, "600 K": 42, "900 K": 61}, "doping_at_that_power_factor_per_cm3": {"300 K": 9e+20, "600 K": 9e+20, "900 K": 1e+21}, "seebeck_coefficient_at_that_power_factor_microvolt_per_K": {"300 K": 90, "600 K": 144, "900 K": 177}, "with_a_coefficient_of_at_least_100_microvolt_per_K": {"highest_power_factor_over_relaxation_time_1e10_W_per_m_K2_s": {"300 K": 16}, "doping_at_that_power_factor_per_cm3": {"300 K": 7e+20}, "seebeck_coefficient_at_that_power_factor_microvolt_per_K": {"300 K": 100}}, "gap_of_these_bands_eV": 1.82}, "ground_state": {"method": "r²SCAN+rVV10", "program": "dft", "energy_above_hull_meV_per_atom": 75, "magnetic_order": "none"}, "notes_on_the_results": {"notes": ["The bands are r²SCAN's, corrected by a fit to HSE06's own levels at 50 k-points. Near the edges the fit misses a point that is left out of it by about 4 meV, on average.", "The bands have a gap of 1.82 eV, against a gap of 1.16 eV in r²SCAN with spin–orbit coupling.", "Within 0.3 eV of their top, the valence bands have maxima at A (one valley, shared by 2 bands). Valleys with a barrier of under 15 meV between them count as one.", "The undoped values hang on the gap, and the coefficient above all on the assumption that electrons and holes have the same relaxation time. At 900 K they hold only for a perfect crystal, since a real one's defects can outnumber so few carriers. At 900 K the coefficient can be tens of μV/K off, since the sums count no state over 18 kT from the Fermi level. At 300 and 600 K the gap is too wide for the sums to give them.", "The highest power factor is sought among the dopings of 10¹⁷ to 10²¹ per cm³ that give the coefficient the carriers' own sign, and leave the Fermi level within 0.5 eV of the gap. At 900 K it is still rising at one of those limits. At 300 K its coefficient is under 100 μV/K in size, so the carriers' own conduction of heat would leave a poor thermoelectric.", "The remaining notes are on the crystal's structure and ground state.", "Another structure of this formula, one built by analogy with a form of Cu₂WS₄, in space group I-42m, lies 7 meV per atom below the crystal."]}, "run_times": {"this_property": ["r²SCAN single point, 2 runs (7 atoms): 6 s (54 k-points) and 12 s (250 k-points) on 4 vCPUs (AMD EPYC).", "r²SCAN single point with band energies, 2 runs (7 atoms, 54 k-points): 8 s (bands at 62 k-points) and 10 s (bands at 24 k-points) on 4 vCPUs (AMD EPYC).", "r²SCAN+SOC single point with band energies, 2 runs (7 atoms, 54 k-points): 11 s (bands at 36 k-points) and 13 s (bands at 119 k-points) on 16 vCPUs.", "r²SCAN+SOC single point with band energies, 4 runs (7 atoms, 54 k-points): from 14 s (bands at 9 k-points) to 19 s (bands at 16 k-points) on 4 vCPUs (Intel Xeon), summing to 67 s.", "Gaussian-process model of a hybrid's correction to the bands, 3 runs: 1 to 3 s each on 4 vCPUs (AMD EPYC), summing to 6 s.", "HSE06+SOC single point with band energies, 2 runs (7 atoms, 36 k-points, light settings): 2.3 min (bands at 23 k-points) and 2.3 min (bands at 18 k-points) on 16 vCPUs (Intel Xeon).", "BoltzTraP2, band interpolation and Boltzmann transport (7 atoms, 14 bands, 159 irreducible k-points): 9 s on 4 vCPUs (AMD EPYC).", "BoltzTraP2, band interpolation and search for valleys (7 atoms, 14 bands, 159 irreducible k-points): 4 s on 4 vCPUs (AMD EPYC).", "Together these used 88 vCPU-minutes."]}}